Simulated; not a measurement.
{"formula": "LaAu3In4", "space_group": "P4/mmm", "property": "plasma frequency and Fermi velocity", "method": {"name": "r²SCAN", "program": "The DFT code and BoltzTraP2 26.3.1", "known_error": "In our tests on 28 metals, its plasma frequencies missed the measured ones by 13% in the median and were mostly too high, most of all in the magnets Fe and FeSn, at 1.7 and 2.6 times the measured."}, "notes": ["BoltzTraP2 interpolated the bands from 671 irreducible k-points. The sums over the Fermi surface are at 300 K, without spin–orbit coupling. The plasma frequency is Drude's, unscreened. All electrons are taken to have one mean free path λ, which isn't calculated. Correlations that make electrons heavier are left out."], "values": {"plasma_frequency_eV": 5.39, "rms_fermi_velocity_1e5_m_per_s": 7.88, "resistivity_times_mean_free_path_1e-16_ohm_m2": 14.1, "lowest_plasma_frequency_eV": 3.69, "highest_plasma_frequency_eV": 6.06, "resistivity_times_mean_free_path_along_best_axis_1e-16_ohm_m2": 11.2, "resistivity_times_mean_free_path_along_worst_axis_1e-16_ohm_m2": 29.3}, "structure": {"cell": {"a": 4.527, "c": 9.305}, "sites": [["La", "1a", 0, 0, 0], ["Au", "1b", 0, 0, 0.5], ["Au", "2h", 0.5, 0.5, 0.1437], ["In", "4i", 0, 0.5, 0.3191]], "relaxed_in": "r²SCAN", "starting_structure": "a calculated one from the Alexandria database"}, "ground_state": {"method": "r²SCAN", "program": "dft", "energy_above_hull_meV_per_atom": 2, "magnetic_order": "none"}, "notes_on_the_results": {"notes": ["The plasma frequency is 6.06 eV in the ab plane and 3.69 along c, with a root mean square of 5.39. On their own k-mesh, these sums have 0.43 states per eV and atom at the Fermi level.", "The resistivity times λ is 11.2 × 10⁻¹⁶ Ω m² in the ab plane and 29.3 along c, with a harmonic mean of 14.1."]}, "run_times": {"this_property": ["r²SCAN single point with band energies, 2 runs (8 atoms, 216 k-points): 19 s (bands at 50 k-points) and 23 s (bands at 108 k-points) on 4 vCPUs (AMD EPYC).", "r²SCAN single point with band energies, 5 runs (8 atoms, 216 k-points): from 13 s (bands at 264 k-points) to 24 s (bands at 671 k-points) on 16 vCPUs (AMD EPYC), summing to 87 s.", "BoltzTraP2, band interpolation and Boltzmann transport, 4 runs (8 atoms, 5 bands): from 10 s (50 irreducible k-points) to 13 s (671 irreducible k-points) on 4 vCPUs (AMD EPYC), summing to 45 s.", "Together these used 29 vCPU-minutes."]}}